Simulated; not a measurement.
{"formula": "C20H16N2O2", "space_group": "P-1", "property": "spin–orbit splittings at the band edges", "method": {"name": "r²SCAN with spin–orbit coupling", "program": "dft", "known_error": "In our tests on 11 semiconductors with no atom heavier than tellurium, r²SCAN's split-off energies were typically 5% under the measured ones (in Carrier and Wei, arXiv:cond-mat/0403409), while its gaps are usually too narrow, and its spin splittings have had only one test against measurement (Sakano et al., arXiv:1205.3005)."}, "notes": ["The bands, and so the gap, were made self-consistent with spin–orbit coupling, with no atom moved.", "The crystal has an inversion, which with time reversal keeps every level twofold, so no band's spins are split.", "Coordinates of k are in the reciprocal axes of the conventional cell.", "The remaining notes are on the crystal's structure and ground state.", "In a crystal of molecules, the gap in r²SCAN+rVV10 was typically 35 to 45% narrower than by G₀W₀ in our tests."], "values": {"r²SCAN_gap_without_the_coupling_eV": 2.3, "r²SCAN_gap_with_the_coupling_eV": 2.3, "valence_top_at": "zone-boundary point k = (0.5, −0.5, 0)", "conduction_bottom_at": "Γ", "valence_spin_splitting_meV": 0, "valence_spin_splitting_coefficient_α_eV_Å": 0, "conduction_spin_splitting_meV": 0, "conduction_spin_splitting_coefficient_α_eV_Å": 0}, "structure": {"cell": {"a": 4.527, "b": 9.253, "c": 9.782, "alpha": 68, "beta": 77.09, "gamma": 85.23}, "sites": [["C", "2i", 0.0271, 0.2313, 0.2435], ["C", "2i", 0.0671, 0.2518, 0.3732], ["C", "2i", 0.0835, 0.6274, 0.5866], ["C", "2i", 0.1143, 0.8189, 0.995], ["C", "2i", 0.167, 0.6696, 0.8417], ["C", "2i", 0.2291, 0.8319, 0.1169], ["C", "2i", 0.2593, 0.1513, 0.4703], ["C", "2i", 0.2668, 0.5252, 0.6768], ["C", "2i", 0.31, 0.8583, 0.2145], ["C", "2i", 0.3099, 0.5455, 0.8041], ["H", "2i", 0.0552, 0.6151, 0.4844], ["H", "2i", 0.1343, 0.1885, 0.9744], ["H", "2i", 0.1441, 0.1365, 0.215], ["H", "2i", 0.1764, 0.924, 0.8937], ["H", "2i", 0.2665, 0.176, 0.5704], ["H", "2i", 0.3817, 0.4302, 0.6468], ["H", "2i", 0.3729, 0.8877, 0.3004], ["H", "2i", 0.4587, 0.47, 0.8737], ["O", "2i", 0.2382, 0.6853, 0.9636], ["N", "2i", 0.4169, 0.0381, 0.445]], "relaxed_in": "r²SCAN+rVV10", "starting_structure": "a measured one from the Crystallography Open Database"}, "ground_state": {"method": "r²SCAN+rVV10", "program": "dft", "energy_above_hull_meV_per_atom": 360, "magnetic_order": "none"}, "notes_on_the_results": {"notes": ["Without the coupling, neither edge is a threefold level that lies clear of the other bands, so no split-off energy is given."]}, "run_times": {"this_property": ["r²SCAN single point, 2 runs (40 atoms): 6 s (30 k-points) and 9 s (120 k-points) on 16 vCPUs (AMD EPYC).", "r²SCAN single point with band energies, 2 runs (40 atoms, 30 k-points): 8 s (bands at 30 k-points) and 12 s (bands at 108 k-points) on 16 vCPUs (AMD EPYC).", "r²SCAN+SOC single point with band energies (40 atoms, 30 k-points, with a search for the band edges over many further k-points): 24 s on 16 vCPUs (AMD EPYC).", "Together these used 16 vCPU-minutes."]}}